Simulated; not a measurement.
{"formula": "LaTiO3", "space_group": "Pm-3m", "property": "core-level binding energy in X-ray photoemission", "of": {"line": "La 3d5/2"}, "method": {"name": "r²SCAN+U (U = 1.4 eV on Ti) without the valence electrons' spin–orbit coupling, with a core electron lifted to the Fermi level on one atom in a supercell of 40 atoms, and the valence electrons relaxed (ΔSCF)", "program": "dft", "known_error": "We have set no line with a U against a measurement. Without one, r²SCAN's own energies in crystals with a gap were usually too high, by up to 1.3 eV for a 1s line and 3.8 for others."}, "notes": ["The spins were started in the crystal's ferromagnetic order.", "A real line of La is often split, since a hole can change the filling of the f shell or couple to it, and this gives only one energy for it.", "The energies are the calculation's own, with no measured line to set their scale. In the supercell, the DFT code's search for a lower state of the electrons was off. Satellites, vibrations and surfaces are left out.", "The remaining notes are on the crystal's structure and ground state.", "A real form can lie above another if it is made at high pressure or temperature. DFT can also misrank two forms, as r²SCAN puts rutile above anatase, and hcp Co above bcc.", "r²SCAN+U can choose the wrong magnetic order, or give one to a crystal that really has none.", "A U can give moments to a compound with one d electron that really has none, as it does the metal SrVO₃, and VO₂, whose ions really pair."], "caution": "Some of these results are doubtful; see the notes after them.", "values": {"binding_energy_from_the_fermi_level_eV": null, "counted_from": "the Fermi level"}, "structure": {"cell": {"a": 3.946}, "sites": [["La", "1a", 0, 0, 0], ["Ti", "1b", 0.5, 0.5, 0.5], ["O", "3c", 0, 0.5, 0.5]], "relaxed_in": "r²SCAN+U (U = 1.4 eV on Ti)", "starting_structure": "a calculated one from the Materials Project"}, "ground_state": {"method": "r²SCAN+U", "program": "dft", "energy_above_hull_meV_per_atom": 107, "magnetic_order": "ferromagnetic", "kind_of_order_is_decided_in_this_method": false}, "notes_on_the_results": {"notes": ["A magnetic oxide or halide that has no gap here may be a false metal, whose orbitals can rearrange throughout the supercell once the hole lowers the symmetry, and so make the hole too cheap. In a cell of 20 atoms a hole's cost differs by 0.56 eV, for that reason or another, so these numbers aren't counted as this crystal's values.", "These are the figures that aren't counted. La 829.44 eV.", "The DFT code warns that with a hole the electrons may not have ended in the intended state or in the lowest, so that energy is less sure.", "The remaining notes are on the crystal's structure and ground state.", "The crystal lies 107 meV per atom above another structure of this formula, a measured one (COD 1532652) in space group Pnma.", "The magnetic order is undecided, since the lowest states are too close to rank with confidence.", "The crystal comes out as a metal with its U, which suits insulators: a U favours moments, and an order of charges or orbitals that would open a gap can be missed."]}, "run_times": {"this_property": ["r²SCAN+U single point, 2 runs (5 atoms, spin-polarised): 10 s (500 k-points) and 17 s (432 k-points) on 4 vCPUs (Intel Xeon).", "r²SCAN+U ΔSCF core-level binding energy from a ground state and a core-hole run, 2 runs (spin-polarised): 27 s (20 atoms, 5×5×5 k-mesh) and 64 s (40 atoms, 54 k-points) on 16 vCPUs.", "r²SCAN single point, 2 runs (5 atoms, 432 k-points, spin-polarised): 12 to 17 s each on 4 vCPUs (Intel Xeon).", "r²SCAN ΔSCF core-level binding energy from a ground state and a core-hole run (40 atoms, 54 k-points, spin-polarised): 1.7 min on 16 vCPUs (Intel Xeon).", "Together these used 55 vCPU-minutes."]}}